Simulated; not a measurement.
{"formula": "LaMn6Sn4Ge2", "space_group": "P6/mmm", "property": "relaxed structure and formation energy", "method": {"name": "r²SCAN", "program": "dft", "known_error": "On magnetic metals in our tests, it missed measured formation enthalpies by 0.08 eV per atom and volumes by 2% on average. Its competing phases and elements may have used any of our builds. Put on one zero, their energies agreed within 0.13 meV per atom in nine of ten, but about one magnetic run in fifty ended in another state."}, "notes": ["A learned potential took the relaxation's first steps, and DFT finished it. No distortion of lower symmetry was looked for, except any that an order of spins or orbitals brings, so the crystal may be unstable against one.", "The values with spin–orbit coupling rest on a further run, with no atom moved and the spins started along c. All the others leave it out.", "The hull is built from a list of measured and predicted phases of these elements, in the same method. Most of those were relaxed by a learned potential and then loosely by DFT, which in a few left the potential's cell as it was.", "In our tests the cohesive energies of 22 transition metals missed by 0.4 eV per atom on average, and a compound carries its elements' errors in proportion.", "The states at the Fermi level are averaged over about 0.1 eV.", "A label such as Sn1 counts that element's sites, in the structure's order.", "Our list of phases has no other structure of this formula, so none was compared.", "r²SCAN puts grey tin, the reference for Sn, about 0.1 eV per atom too far below white tin, the metal (against the real difference in Mehl et al., arXiv:2010.07168). So a metal's formation energy can be about 0.1 eV too high for each Sn atom, as our fit to measured intermetallics also finds, with a wide scatter. That changes its energy above the hull only where elemental Sn is a competing phase.", "r²SCAN can give a metal moments that are too large, or that the real one lacks, and can choose the wrong order.", "r²SCAN's large moments on Mn made several metals' volumes over 5% too large in our tests."], "values": {"formation_energy_eV_per_atom": -0.23, "energy_above_hull_meV_per_atom": 53, "cohesive_energy_eV_per_atom": 3.62, "band_gap_eV": 0.0, "states_at_fermi_level_per_eV_per_atom": 0.65, "unenhanced_sommerfeld_coefficient_mJ_per_K2_per_mol_of_atoms": 1.54, "density_g_per_cm3": 7.17, "volume_Å3_per_atom": 19.41, "magnetic_order": "ferromagnetic", "kind_of_order_is_decided_in_this_method": true, "net_moment_μB_per_formula_unit": 21.93, "formation_energy_with_spin_orbit_eV_per_atom": -0.229, "band_gap_with_spin_orbit_eV": 0.0, "states_at_fermi_level_with_spin_orbit_per_eV_per_atom": 0.64, "dimensions_of_bonding": 3, "is_polar": false, "nearest_neighbours_Å": {"Mn–Ge": 2.63, "Sn–Sn": 2.81, "Mn–Sn": 2.91, "La–Sn": 3.04}, "neighbours": {"La": "2 Sn at 3.04 Å, 6 Ge at 3.30 Å and 12 Mn at 3.52 Å", "Mn": "2 Ge at 2.63 Å, 4 Mn at 2.86 Å, 4 Sn (2 at 2.91 and 2 at 3.03 Å) and 2 La at 3.52 Å", "Sn1": "6 Mn at 2.91 Å and 9 Sn (3 at 3.30 and 6 at 3.59 Å)", "Sn2": "7 Sn (1 at 2.81 and 6 at 3.59 Å), 6 Mn at 3.03 Å and 1 La at 3.04 Å", "Ge": "6 Mn at 2.63 Å, 3 La at 3.30 Å and 3 Ge at 3.30 Å"}, "lowest_mixture_of_other_formulas": [{"formula": "Mn3Sn2", "space_group": "Pnma", "share_of_atoms": 0.513, "formation_energy_eV_per_atom": -0.062, "structure_is_from": "the Materials Project"}, {"formula": "LaMn2Ge2", "space_group": "I4/mmm", "share_of_atoms": 0.385, "formation_energy_eV_per_atom": -0.653, "structure_is_from": "the Materials Project"}, {"formula": "Sn", "share_of_atoms": 0.103}], "energy_above_that_mixture_meV_per_atom": 53}, "structure": {"cell": {"a": 5.724, "c": 8.89}, "sites": [["La", "1a", 0, 0, 0], ["Mn", "6i", 0.5, 0, 0.2305], ["Sn", "2d", "1/3", "2/3", 0.5], ["Sn", "2e", 0, 0, 0.3418], ["Ge", "2c", "1/3", "2/3", 0]], "relaxed_in": "r²SCAN", "before_relaxation": {"source": "a guess, made by putting other elements into another crystal's structure, and relaxing or resizing it with learned potentials", "space_group": "P6/mmm", "cell": {"a": 5.647, "c": 9.072}, "sites": [["La", "1a", 0, 0, 0], ["Mn", "6i", 0.5, 0, 0.2307], ["Sn", "2d", "1/3", "2/3", 0.5], ["Sn", "2e", 0, 0, 0.3416], ["Ge", "2c", "1/3", "2/3", 0]]}}, "notes_on_the_results": {"notes": ["The formation energy is relative to double hcp La, antiferromagnetic δ-Mn (lower in r²SCAN than its usual form), grey Sn and diamond Ge.", "The relaxed crystal is itself among the listed phases, one built by analogy with a form of TbMn₆Sn₄Ge₂."]}, "run_times": {"relaxation_and_ground_state": ["The learned potential PET-OMat, first guess at the structure, which DFT may not use (13 atoms): 12 s on 4 vCPUs (AMD EPYC).", "r²SCAN single point, 5 runs (13 atoms, spin-polarised): from 16 s (75 k-points) to 60 s (144 k-points, light settings) on 4 vCPUs, summing to 2.5 min.", "r²SCAN single point, 8 runs (spin-polarised): from 8 s (26 atoms, 72 k-points, light settings) to 57 s (26 atoms, 243 k-points) on 16 vCPUs, summing to 3.3 min.", "r²SCAN relaxation, 3 runs (spin-polarised): from 12 s (13 atoms, 245 k-points, 7 steps) to 88 s (26 atoms, 243 k-points, 6 steps) on 16 vCPUs, summing to 2.2 min.", "r²SCAN single point with band energies (13 atoms, 486 k-points, bands at 95 k-points, spin-polarised): 28 s on 16 vCPUs (Intel Xeon).", "r²SCAN single point with density of states (13 atoms, 100 k-points, 800-point k-mesh for the density of states, spin-polarised): 26 s on 16 vCPUs (Intel Xeon).", "r²SCAN+SOC single point with density of states (13 atoms, 100 k-points, 800-point k-mesh for the density of states): 35 s on 16 vCPUs (AMD EPYC).", "Together these used 2.0 vCPU-hours."]}}